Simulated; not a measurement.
{"formula": "MgCd3Te4", "space_group": "I-42m", "property": "refractive index and optical absorption", "method": {"name": "r²SCAN+rVV10 by independent particles, moved to HSE06's gap, without excitons, local fields, phonons or spin–orbit coupling", "program": "dft", "known_error": "In our tests on 54 crystals with direct gaps over 1.2 eV, it missed the refractive index measured below the gap by 3% on average, while Abbe numbers were about a quarter too high, and absorption near the edge was often only half the measured."}, "notes": ["The onsets share the error of HSE06's gap. In our tests on 150 semiconductors to which it gave 1 to 4 eV, HSE06 missed the measured gap by 0.3 eV on average, and was up to about 1 eV too narrow in ionic ones.", "The remaining notes are on the crystal's structure and ground state.", "The gap in r²SCAN+rVV10 is typically 20 to 30% too narrow, by our tests.", "With spin–orbit coupling a gap in r²SCAN+rVV10 is usually too narrow, so it needn't be nearer the real one than the gap without."], "caution": "Some of these results are doubtful; see the notes after them.", "structure": {"cell": {"a": 6.497, "c": 12.993}, "sites": [["Mg", "2a", 0, 0, 0], ["Cd", "2b", 0, 0, 0.5], ["Cd", "4d", 0, 0.5, 0.25], ["Te", "8i", 0.2472, 0.2472, 0.1237]], "relaxed_in": "r²SCAN+rVV10", "starting_structure": "a calculated one from the Alexandria database"}, "values": {"refractive_index_at_long_wavelengths": 2.56, "electronic_permittivity": 6.55, "refractive_index_at_589_nm": 2.92, "birefringence_at_long_wavelengths": 0.002, "birefringence_at_589_nm": 0.003, "abbe_number": null, "onset_of_direct_absorption_at_1_per_μm_eV": 2.04, "onset_above_band_gap_eV": 0.03, "onset_of_direct_absorption_at_10_per_μm_eV": 3.14, "direct_absorption_at_589_nm_per_μm": 1.9, "efficiency_of_an_ideal_solar_cell_0.5_μm_thick_by_direct_absorption_percent": 21.2}, "ground_state": {"method": "r²SCAN+rVV10", "program": "dft", "energy_above_hull_meV_per_atom": 2, "magnetic_order": "none"}, "notes_on_the_results": {"notes": ["Every transition is moved up by 0.37 eV, which makes the least direct gap 2.01 eV, as in HSE06. That is also its band gap.", "The transition across r²SCAN+rVV10's least direct gap, at Γ, is allowed: its Kane energy 2|p|²/m is 11.87 eV, as a mean over polarisations. That is summed over the 3 transitions within about 0.03 eV of the lowest.", "The polarisations' onsets lie close together: their spread, from where one reaches 1 per μm to where all do, is 0.01 eV.", "Up to 9 eV, the mean ε₂, smoothed, has peaks of 15 at 5.1 eV and 9.3 at 6.5 eV.", "Light of 589 nm lies above the direct gap, so the index there is the real part of a complex one, which we haven't tested and which can change fast with the wavelength. The mean index rises by 0.1745 from 656 to 486 nm, for an Abbe number of 11.0, which doesn't count, since the crystal absorbs at or near those wavelengths.", "Sunlight (AM1.5G) offers 14.3 mA/cm² above the band gap of 2.01 eV, of which a film 500 nm thick on a mirror, with no reflection at its front, absorbs 13.5. With only the radiative loss of a perfect absorber with that gap, a film's efficiency would be 21.2%.", "Spin–orbit coupling, which is left out, narrows the least direct gap by 0.29 eV, and may move the onsets by as much. The absorption at 589 nm could then be much stronger."]}, "run_times": {"this_property": ["HSE06 single point with band energies (8 atoms, 32 k-points, bands at 1 k-point): 31 s on 16 vCPUs (AMD EPYC).", "r²SCAN+rVV10 single point with independent-particle optics, 2 runs (8 atoms, 75 k-points): 31 s (1 k-point for the optics, 17 empty bands) and 1.8 min (48 empty bands) on 4 vCPUs (AMD EPYC).", "Together these used 18 vCPU-minutes."]}}